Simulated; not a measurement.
{"formula": "CaAu2Zn3", "space_group": "P6/mmm", "property": "Mössbauer parameters", "of": {"nucleus": "197Au"}, "method": {"name": "r²SCAN", "program": "dft", "known_error": "Those of linear gold(I) were 11 to 38% too small, and those of square-planar gold(III) up to 1.9 mm/s off, most of all where the measured one is near zero."}, "notes": ["Spin–orbit coupling is left out, which can move the gradients at and beside Au. In our tests it moved some heavy elements' by next to nothing, and Bi's in Bi₂Se₃ by over half.", "The line was fitted to shifts from −1.47 to +2.45 mm/s, so one outside that range may be further off."], "values": {"sites": {"Au": {"isomer_shift_mm_per_s": null, "quadrupole_splitting_mm_per_s": -1.09, "Vzz_1e21_V_per_m2": -10.3, "asymmetry": 0, "Vzz_axis": "along c"}}}, "structure": {"cell": {"a": 5.402, "c": 4.348}, "sites": [["Ca", "1a", 0, 0, 0], ["Au", "2c", "1/3", "2/3", 0], ["Zn", "3g", 0.5, 0, 0.5]], "relaxed_in": "r²SCAN", "starting_structure": "a calculated one from the Alexandria database"}, "ground_state": {"method": "r²SCAN", "program": "dft", "energy_above_hull_meV_per_atom": 5, "magnetic_order": "none"}, "notes_on_the_results": {"notes": ["The parameters are for atoms at rest. Velocities are for the γ ray of 77.3 keV. The splitting has the sign of eQVzz, for the ground level's tabulated quadrupole moment Q of +547 mb (Stone, IAEA, INDC(NDS)-0833, 2021).", "At Au the isomer shift comes out as +3.30 mm/s.", "At Au, a coarser mesh of k-points changes the quadrupole splitting by 0.07 mm/s.", "By Löwdin's projections in the DFT code, Au's d orbitals hold 9.74 electrons, and dxy + dx²−y² − (dxz + dyz)/2 − dz² is +0.02, with z along the axis of Vzz. These counts move charge from anions to cations, so they compare only between sites with like neighbours, and to about 0.03 electron. A positive imbalance makes Vzz more positive, but uneven p orbitals, which aren't counted, often outweigh it.", "The isomer shift is against a source in Pt, from the density at the nucleus by a straight line that is fitted to the measured shifts of 12 sites. It misses those by nearly a fifth of their range, so the shift isn't given as a value."]}, "run_times": {"this_property": ["r²SCAN single point with electric field gradients (6 atoms, 4,275 k-points): 32 s on 4 vCPUs (Intel Xeon).", "r²SCAN single point with electric field gradients on a coarser k-mesh as a check (6 atoms, 2,160 k-points): 17 s on 4 vCPUs (Intel Xeon).", "r²SCAN single point (6 atoms, 891 k-points): 13 s on 4 vCPUs (AMD EPYC).", "Together these used 4.1 vCPU-minutes."]}}